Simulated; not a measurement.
{"formula": "BN", "space_group": "P6_3/mmc", "property": "point defect", "of": {"defect": "N vacancy"}, "method": {"name": "HSE06 supercell at one k-point, with the atoms held where r²SCAN+rVV10 left them after a search in PBEsol, and corrected for its size", "program": "VASP 6.6.1, with our DFT code for the band gap and the permittivities, and pydefect 0.10.1 for the correction", "known_error": "Seven anion vacancies' levels were 0.5 eV from measured ones on average."}, "notes": ["Charges from +3 to −1 were calculated, in a supercell of 80 atoms whose images lie 9.6 Å apart. There, at one mean-value k-point, away from Γ, VASP relaxed twelve defect structures with PBEsol, and then, with r²SCAN+rVV10, the best at each charge that the defect held. A relaxation stops, often at its first step in the second functional, once it is predicted to gain under 4 meV more in the first or 8 meV in the second, and that gain is counted. One that runs out of steps may have up to 50 meV left. The size correction (after Kumagai and Oba) uses a static permittivity of 2.6 to 6.0 by axis.", "The remaining notes are on the crystal's structure and ground state.", "The gap in r²SCAN+rVV10 is typically 20 to 30% too narrow, by our tests."], "caution": "Some of these results are doubtful; see the notes after them.", "values": {"host_band_gap_eV": 4.76, "stable_charges": [1, 0, -1], "transition_levels": [{"charges": "+1/0", "above_valence_band_eV": 2.93, "below_conduction_band_eV": 1.84}, {"charges": "0/-1", "above_valence_band_eV": 4.01, "below_conduction_band_eV": 0.76}]}, "structure": {"cell": {"a": 2.499, "c": 7.006}, "sites": [["B", "2c", "1/3", "2/3", 0.25], ["N", "2b", 0, 0, 0.25]], "relaxed_in": "r²SCAN+rVV10", "starting_structure": "a calculated one from the Materials Project"}, "ground_state": {"method": "r²SCAN+rVV10", "program": "our DFT code", "energy_above_hull_meV_per_atom": 14, "magnetic_order": "none"}, "notes_on_the_results": {"notes": ["The perfect crystal gains by a distortion that a defect or a carrier set off in another calculation, so it is probably unstable at 0 K, and these numbers are for the undistorted form.", "From another starting structure this defect rearranged the whole cell, so a lower form exists, its energies are upper limits, and its levels may be wrong.", "VASP then ran HSE06 on three of the defect's structures and on the perfect cell, with the atoms held. Those are the states that were stable in r²SCAN or might become so, and the hybrid hasn't tested any other charge. The valence-band top is the perfect cell's highest level, moved by r²SCAN's step from its k-point to the true top, and the gap of 4.8 eV is HSE06's by our DFT code.", "As the Fermi level rises through the gap, the defect's charge goes from +1 to 0, then −1. (+1/0) lies 2.93 eV above the valence-band top and 1.84 eV below the conduction-band bottom. (0/−1) lies 4.01 eV above the valence-band top and 0.76 eV below the conduction-band bottom.", "Counting from the valence-band top, the study from r²SCAN+rVV10's energies, in the same gap, has (+1/0) at 2.82 eV; (0/−1) at 3.98 eV.", "At a charge of +1, its 3 nearest B (at first 1.44 Å away) move by under 0.05 Å on average. At a charge of 0, with one unpaired electron and 58% of the atoms' spin on three B, its 3 nearest B (at first 1.44 Å away) move about 0.15 Å inwards. At a charge of −1, its 3 nearest B (at first 1.44 Å away) move about 0.25 Å inwards.", "HSE06 often makes so wide a gap too narrow, by a few tenths of an eV or, in the widest, by over 2 eV, so levels may lie further from one edge or both than is given, and one just inside the true gap may be missed.", "The remark that a lower form exists rests on a run at a charge of −3, beyond the charges that were calculated here. So a further charge may be stable, but that doesn't show a lower form at any of these.", "The remaining notes are on the crystal's structure and ground state.", "The crystal lies 14 meV per atom above another structure of this formula, a measured one (COD 9008997) in space group P6_3/mmc too but with its atoms arranged differently."]}, "run_times": {"this_property": ["Our DFT code, r²SCAN single point, 2 runs (4 atoms): 4 s (324 k-points) and 4 s (1,350 k-points) on 4 vCPUs (AMD EPYC).", "Our DFT code, r²SCAN single point with band energies, 4 runs (4 atoms): from 4 s (324 k-points, bands at 154 k-points) to 4 s (576 k-points, bands at 4 k-points) on 4 vCPUs (AMD EPYC), summing to 16 s.", "Our DFT code, HSE06 single point with band energies (4 atoms, 192 k-points, bands at 3 k-points): 6 s on 16 vCPUs (AMD EPYC).", "Our DFT code, r²SCAN DFPT Γ-point phonons, permittivity and Born charges with their ground state (4 atoms, 324 k-points, 324-point k-mesh for the density and further k-points of its own for the field's response): 9 s on 4 vCPUs (AMD EPYC).", "pydefect, finite-size charge corrections, 13 runs: 2 to 3 s each on 4 vCPUs (AMD EPYC), summing to 28 s.", "Its runs, timed or not, include those on the perfect crystal, and the semilocal search for the defect's structures."]}}